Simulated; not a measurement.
{"formula": "Pd(NH3)2(NO2)2", "space_group": "P-1", "property": "refractive index and optical absorption", "method": {"name": "r²SCAN+rVV10 by independent particles, moved to HSE06's gap, without excitons, local fields, phonons or spin–orbit coupling", "program": "dft", "known_error": "In our tests on three crystals of molecules or rare-gas atoms the refractive index was 6 to 9% too high, partly because their relaxed cells are denser than the measured ones."}, "notes": ["If this gap lies between the filled and the empty d levels of Pd, excitations within that shell can absorb light far below it.", "The onsets rest on HSE06's gap, which is too narrow in such crystals, and leave out excitons, which lower a real edge and so take back much of that error, or reverse it. In our two tests, that gap lay 0.3 and 0.4 eV above the measured edge of absorption.", "Coordinates of k are in the reciprocal axes of the conventional cell.", "The remaining notes are on the crystal's structure and ground state.", "In a crystal of molecules, the gap in r²SCAN+rVV10 was typically 35 to 45% narrower than by G₀W₀ in our tests."], "values": {"refractive_index_at_long_wavelengths": 1.81, "electronic_permittivity": 3.29, "refractive_index_at_589_nm": 1.86, "refractive_index_at_589_nm_by_polarisation": {"at 58° from a": 1.62, "along b": 1.94, "at 31° from c": 2.02}, "birefringence_at_long_wavelengths": 0.35, "birefringence_at_589_nm": 0.398, "abbe_number": 21, "onset_of_direct_absorption_at_1_per_μm_eV": 4.09, "onset_above_band_gap_eV": 0.31, "onset_of_direct_absorption_at_10_per_μm_eV": 4.23, "direct_absorption_at_589_nm_per_μm": 0, "efficiency_of_an_ideal_solar_cell_0.5_μm_thick_by_direct_absorption_percent": 0.0}, "structure": {"cell": {"a": 5.028, "b": 5.232, "c": 6.185, "alpha": 87.53, "beta": 116.88, "gamma": 98.96}, "sites": [["Pd", "1a", 0, 0, 0], ["O", "2i", 0.229, 0.3872, 0.7678], ["O", "2i", 0.3126, 0.0113, 0.7141], ["N", "2i", 0.2068, 0.1505, 0.8014], ["N", "2i", 0.2251, 0.2975, 0.2549], ["H", "2i", 0.0776, 0.417, 0.2456], ["H", "2i", 0.3085, 0.2224, 0.4241], ["H", "2i", 0.4003, 0.403, 0.2339]], "relaxed_in": "r²SCAN+rVV10", "starting_structure": "a calculated one from the Materials Project"}, "ground_state": {"method": "r²SCAN+rVV10", "program": "dft", "energy_above_hull_meV_per_atom": 297, "magnetic_order": "none"}, "notes_on_the_results": {"notes": ["Every transition is moved up by 1.42 eV, which makes the least direct gap 4.09 eV, as in HSE06. The band gap in HSE06 is 3.77 eV, and without phonons nothing is absorbed between the two.", "The transition across r²SCAN+rVV10's least direct gap, at a point near k = (−0.13, 0.38, 0.08), is weak: its Kane energy 2|p|²/m is 0.23 eV, as a mean over polarisations. The first transition at that point whose mean Kane energy is 1 eV or more lies 1.37 eV higher.", "Some polarisation reaches 1 per μm at 4.09 eV, and at 4.79 eV all of them do, a spread of 0.70 eV. The first polarisation lies at 29° from a and the last at 53° from c, 89° apart.", "Up to 11 eV, the mean ε₂, smoothed by 0.1 eV, has peaks of 1.1 at 4.3 eV, 6.0 at 5.5 eV, 3.4 at 6.6 eV and 2.7 at 8.1 eV."]}, "run_times": {"this_property": ["HSE06 single point with band energies (15 atoms, 72 k-points, bands at 5 k-points): 33 s on 16 vCPUs (Intel Xeon).", "r²SCAN+rVV10 single point with independent-particle optics (15 atoms, 120 k-points, 60-point k-mesh for the optics, 76 bands, k·p interpolation between the k-points): 25 s on 16 vCPUs (Intel Xeon).", "r²SCAN+rVV10 single point with independent-particle optics (15 atoms, 120 k-points, 1 k-point for the optics, 27 empty bands): 10 s on 16 vCPUs (Intel Xeon).", "Together these used 18 vCPU-minutes."]}}